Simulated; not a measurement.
{"formula": "Li2SrOs2O7", "space_group": "I4/mmm", "property": "magnetic ground state among collinear orders", "method": {"name": "r²SCAN", "program": "dft", "known_error": "On insulators without a U in our tests, it told rightly whether a magnet has a net moment or is an antiferromagnet in 124 of 135, missed measured ordered moments by 0.4 μB on average, and gave an order to 9 of 22 that really have none. Its competing phases and elements may have used any of our builds. Put on one zero, their energies agreed within 0.13 meV per atom in nine of ten, but about one magnetic run in fifty ended in another state."}, "notes": ["The moments are spins alone, and a site's is that within a sphere whose radius is about 0.4 of its atom's shortest bond. That holds only a third to three quarters of a 4d or 5d ion's spin.", "A label such as O2 counts that element's sites, in the structure's order.", "The values with spin–orbit coupling rest on a further run, with no atom moved and the spins started along c. All the others leave it out.", "With spin–orbit coupling a gap in r²SCAN is usually too narrow, so it needn't be nearer the real one than the gap without.", "The magnetic orders were compared without spin–orbit coupling, which is strong on Os, and can change which is lowest."], "caution": "Some of these results are doubtful; see the notes after them.", "structure": {"cell": {"a": 3.859, "c": 17.935}, "sites": [["Li", "4d", 0, 0.5, 0.25], ["Sr", "2a", 0, 0, 0], ["Os", "4e", 0, 0, 0.3856], ["O", "2b", 0, 0, 0.5], ["O", "4e", 0, 0, 0.281], ["O", "8g", 0, 0.5, 0.108]], "relaxed_in": "r²SCAN", "starting_structure": "a calculated one, made by putting other elements into a structure from the Materials Project or the Crystallography Open Database and relaxing it with the learned potential PET-OMat"}, "values": {"magnetic_order": "antiferromagnetic", "kind_of_order_is_decided_in_this_method": true, "net_moment_μB_per_formula_unit": 0.0, "site_moments_μB": {"Os": [1.03, -1.03], "O2": [0.21, -0.21]}, "with_spin_orbit": {"sizes_of_spin_moments_μB": {"Os": 0.99, "O": {"from": 0.0, "to": 0.2}}}, "without_it_on_the_same_k_points": {"sizes_of_spin_moments_μB": {"Os": 1.03, "O": {"from": 0.0, "to": 0.21}}}, "list_of_orders": [{"order": "the ground state's order (spins opposed in all of the Os–Os pairs at 3.86 Å, all at 4.07 Å, half at 5.56 Å and none at 5.60 Å)", "energy_meV_per_magnetic_atom": -295}, {"order": "spins opposed in all of the Os–Os pairs at 3.86 Å, none at 4.07 Å, half at 5.56 Å and all at 5.60 Å", "energy_meV_per_magnetic_atom": -262}, {"order": "spins opposed in half of the Os–Os pairs at 3.86 Å, all at 4.07 Å, half at 5.56 Å and half at 5.60 Å", "energy_meV_per_magnetic_atom": -101}, {"order": "spins opposed in half of the Os–Os pairs at 3.86 Å, none at 4.07 Å, half at 5.56 Å and half at 5.60 Å", "energy_meV_per_magnetic_atom": -75}, {"order": "parallel spins (0.5 μB on Os)", "energy_meV_per_magnetic_atom": 0}]}, "ground_state": {"method": "r²SCAN", "program": "dft", "energy_above_hull_meV_per_atom": 32}, "notes_on_the_results": {"notes": ["By their coarse meshes of k-points, the list's energies can be several meV off.", "Spins are opposed in all of the Os–Os pairs at 3.86 Å and in all at 4.10 Å. The pairs that O bridges at over 140° are Os–O–Os at 3.86 Å (173°) and 4.10 Å (180°), all opposed.", "This is the lowest state found from 15 collinear starts. The list's distances and energies, per Os, are from rougher runs with fewer k-points, on the structure relaxed from parallel spins. With the two compared states relaxed and with the full k-points, this state lies 299 meV per Os below parallel spins. The list leaves out further states, from +2.7 up. In the list, the states at −101, −75 and 0 are metals.", "Without a U, the gap in r²SCAN of a compound with moments on an open d shell can be several times too narrow."]}}